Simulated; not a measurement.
{"material": "amorphous SiO₂/largely crystalline HfO₂ with an oxide layer of 75% Sn and 25% Ga", "family": "dipole layers between amorphous silica and largely crystalline hafnia", "design": {"dopant": "Sn", "codopant": "Ga", "share": 25}, "added_cations_1e14_per_cm2": {"Ga": 1.81, "Sn": 5.44}, "method": "Learned potentials made this structure. NEP89 quenched the two films, and PET-MAD relaxed them, and then, with every mass set to 25 u, melted the middle of the stack at 5000 K, held it at 3200 K for 4.5 ps, cooled it to 1400 K in 9 ps and then to 100 K, and relaxed it. r²SCAN at 500 eV (PAW, Γ point, dipole correction) then relaxed it for up to 12 steps, towards 0.12 eV/Å. Atoms tagged 0 stayed where the potentials put them, and those tagged 2 moved as one body. The undoped stacks' and crystalline oxides' values were calculated beforehand in the DFT code, with the same PAW files. A threshold shift is the vacuum step of a blank, which is the same stack with a layer of HfO₂, less this stack's.", "check_against_measurements": "This method missed its check: for six elements, differences between mean shifts were 0.32 V off, where 0.25 was allowed and predicting no change gives 0.44. That supports a large change's direction, and not its size. The other quantities are unchecked. No measured shift was compared for Ga. No measured shift was compared for Sn.", "limits": "There is no silicon channel, gate metal or fixed charge, and the layer was put at the interface by hand. The potentials have no explicit long-range electrostatics. PET-MAD's energies favour large dipoles more than r²SCAN's do, so it probably exaggerates differences between layers. The slab's free faces can set its gap. The melt's height is fixed by an assumed volume for each oxide, which the added thickness mostly repeats.", "note": "This is one small glass. Its step scatters from glass to glass by 0.6 to 1.2 V, depending on the layer, so only the mean of many is a prediction. A state's shares are as the DFT code divides it among the atoms, and another division would give other shares.", "zero_of_the_shifts": "The blank only adds HfO₂ to HfO₂, which should shift nothing, yet its vacuum step lies 0.26 ± 0.05 V from that of the stack with no layer, for an unknown cause. So the zero of these shifts is unsure by about that much, and those from the blank were mostly more negative than the measured ones.", "threshold_shift_of_all_cells_V": {"mean": 0.114, "standard_error": 0.069, "cells": 120, "mean_from_the_stack_with_no_layer": 0.375}, "r2SCAN": {"vacuum_step_hafnia_less_silica_eV": -1.328, "slab_gap_eV": 2.202, "highest_filled_state_shares": {"Si": 0.0, "O": 0.95, "Hf": 0.05, "Sn": 0.0, "Ga": 0.0}, "lowest_empty_state_shares": {"Si": 0.02, "O": 0.56, "Hf": 0.04, "Sn": 0.35, "Ga": 0.02}, "threshold_shift_V": -0.604, "largest_force_left_eV_per_angstrom": 0.109, "dopants": {"Ga": {"effective_coordination_number": 4.55, "oxygen_bond_angstrom": 1.908, "share_of_its_oxygens_on_Si": 0.12, "share_of_its_oxygens_on_Hf": 0.75}, "Sn": {"effective_coordination_number": 4.66, "oxygen_bond_angstrom": 2.025, "share_of_its_oxygens_on_Si": 0.23, "share_of_its_oxygens_on_Hf": 0.69}}, "Si_O_Si_bridges": 45, "oxygens_on_one_Si": 7, "O_O_bonds": 0}, "structure_from_the_learned_potentials": {"cell_angstrom": [10.5, 10.5, 29.0], "elements": "Si O O O O Si Si O O O Si O Si O O Si Si O Si Si O O O O O O O Si O O Si O O O O O O O Si O Si Si O O Si O Si O O O O Si O O O O Si O O O Si O O Si O O Si O O Si Si Si O Hf Hf O O O O O O O O Hf O Hf O O O O O Hf O Hf O Hf O O O O O Hf Hf O O Hf Hf O O O O O Hf Hf O O O O Hf Hf O O O O Hf Hf O O O O Hf Hf O O Hf Hf O Hf Hf O O O Hf O O O O O O O Sn Ga O O O O O O Sn O O Sn Ga O Sn Sn Sn", "tags": "00000101101101110010101010110010110000110110010101101101111000011010010022122212111111222121212112212111221211122211112212211211122222211221221111111111111111111111111", "positions_angstrom": [[2.89, 8.423, 5.686], [7.888, 6.806, 6.034], [8.286, 2.009, 7.012], [9.665, 8.575, 5.538], [4.387, 8.602, 5.11], [10.097, 2.714, 12.445], [6.776, 9.222, 8.567], [4.16, 3.244, 9.728], [0.141, 4.254, 12.687], [8.072, 8.752, 7.703], [0.561, 1.568, 14.933], [10.208, 7.649, 9.764], [1.938, 3.24, 6.753], [7.339, 10.396, 9.535], [8.112, 6.329, 10.538], [9.481, 6.164, 9.676], [1.843, 8.073, 8.227], [3.144, 2.26, 6.273], [7.974, 7.08, 11.975], [1.388, 6.0, 6.228], [6.282, 2.008, 10.452], [4.971, 0.527, 5.52], [9.103, 8.275, 12.032], [1.742, 9.541, 5.328], [0.024, 5.198, 10.442], [8.966, 5.626, 8.222], [0.002, 10.152, 10.605], [1.282, 4.984, 11.538], [0.643, 9.047, 7.686], [0.4, 2.81, 6.449], [0.379, 1.098, 10.002], [2.182, 4.626, 5.99], [4.023, 7.89, 11.624], [8.586, 2.756, 13.068], [7.006, 9.18, 5.275], [5.868, 2.868, 5.965], [1.496, 6.551, 7.759], [10.315, 5.756, 5.93], [2.513, 7.671, 11.081], [6.01, 8.181, 9.606], [8.16, 8.385, 6.109], [6.694, 0.508, 10.917], [7.612, 0.412, 12.228], [10.125, 0.452, 6.058], [8.85, 5.644, 6.599], [1.987, 1.415, 9.923], [0.329, 9.528, 6.148], [2.333, 6.095, 10.892], [4.987, 1.571, 8.024], [10.118, 2.218, 10.922], [4.517, 6.692, 14.985], [9.874, 1.693, 7.03], [2.396, 8.424, 9.67], [5.382, 10.088, 11.254], [2.157, 7.042, 5.25], [6.528, 7.796, 12.143], [5.467, 8.47, 11.122], [2.051, 3.628, 11.111], [8.185, 5.955, 13.113], [5.635, 9.435, 7.44], [4.702, 1.822, 6.432], [6.578, 3.609, 8.326], [3.113, 8.473, 7.303], [10.375, 8.621, 11.086], [0.435, 1.616, 13.304], [1.97, 3.516, 8.338], [2.57, 2.945, 9.745], [10.328, 1.296, 8.515], [8.047, 4.34, 6.135], [5.535, 2.631, 9.149], [7.188, 3.207, 6.857], [5.518, 9.542, 5.827], [3.465, 2.18, 22.062], [10.464, 0.71, 23.455], [0.043, 9.178, 19.249], [6.961, 2.18, 22.066], [5.21, 4.667, 23.832], [5.216, 7.108, 23.883], [9.244, 2.663, 17.657], [5.217, 9.917, 23.828], [1.772, 3.257, 20.336], [7.41, 6.983, 16.223], [8.638, 8.955, 20.14], [3.317, 4.18, 19.425], [7.85, 5.22, 18.892], [9.414, 5.493, 20.102], [10.462, 4.708, 21.875], [10.459, 7.431, 22.07], [10.47, 9.959, 21.871], [10.388, 0.673, 18.89], [1.717, 9.914, 23.826], [5.963, 8.485, 16.218], [3.462, 4.708, 21.876], [1.002, 6.389, 17.904], [10.463, 2.182, 22.069], [8.065, 5.073, 16.713], [2.042, 3.064, 18.018], [3.463, 7.429, 22.072], [8.711, 4.667, 23.83], [9.776, 6.37, 16.868], [6.967, 7.427, 22.063], [0.279, 2.64, 19.02], [5.645, 2.848, 15.862], [0.152, 4.73, 18.839], [1.717, 1.856, 23.878], [3.466, 0.71, 23.453], [3.398, 8.357, 19.134], [8.709, 7.112, 23.89], [1.539, 8.284, 17.821], [3.933, 3.828, 14.877], [8.945, 3.333, 20.267], [3.469, 9.954, 21.871], [6.963, 5.961, 23.459], [8.711, 3.297, 22.357], [4.137, 4.441, 17.434], [9.506, 9.387, 17.281], [9.241, 4.477, 15.209], [10.236, 7.124, 19.388], [6.962, 0.712, 23.457], [8.712, 8.547, 22.354], [5.213, 8.685, 20.148], [1.71, 4.664, 23.831], [8.717, 9.92, 23.823], [5.174, 3.469, 20.059], [7.755, 0.884, 14.162], [1.712, 8.545, 22.354], [5.527, 4.838, 12.45], [7.697, 9.369, 14.989], [1.248, 8.258, 11.917], [5.211, 1.86, 23.885], [5.212, 3.3, 22.357], [5.216, 8.545, 22.356], [1.707, 7.106, 23.884], [6.964, 9.957, 21.874], [10.458, 5.96, 23.46], [7.071, 3.242, 19.371], [2.768, 6.109, 19.092], [1.714, 3.298, 22.355], [3.46, 5.959, 23.462], [3.468, 10.105, 18.272], [8.711, 1.86, 23.884], [6.964, 4.705, 21.875], [8.572, 0.806, 17.343], [10.46, 7.306, 14.497], [4.534, 7.56, 17.481], [1.754, 8.751, 20.26], [7.01, 1.259, 16.107], [9.513, 1.118, 15.351], [6.614, 4.606, 15.282], [4.609, 9.672, 15.394], [9.143, 8.062, 15.78], [2.702, 3.438, 16.314], [7.349, 1.162, 19.112], [3.939, 1.904, 16.45], [1.117, 3.05, 15.349], [6.71, 3.511, 17.471], [1.522, 0.399, 15.512], [1.971, 5.532, 16.207], [3.234, 0.078, 16.414], [6.32, 2.352, 13.985], [6.743, 9.47, 17.727], [6.858, 9.755, 19.721], [3.898, 6.06, 16.598], [2.037, 5.466, 13.223], [7.205, 4.243, 13.403], [0.437, 5.342, 14.651], [4.046, 5.342, 13.605]]}, "structure_after_r2SCAN": {"cell_angstrom": [10.5, 10.5, 29.0], "elements": "Si O O O O Si Si O O O Si O Si O O Si Si O Si Si O O O O O O O Si O O Si O O O O O O O Si O Si Si O O Si O Si O O O O Si O O O O Si O O O Si O O Si O O Si O O Si Si Si O Hf Hf O O O O O O O O Hf O Hf O O O O O Hf O Hf O Hf O O O O O Hf Hf O O Hf Hf O O O O O Hf Hf O O O O Hf Hf O O O O Hf Hf O O O O Hf Hf O O Hf Hf O Hf Hf O O O Hf O O O O O O O Sn Ga O O O O O O Sn O O Sn Ga O Sn Sn Sn", "tags": "00000101101101110010101010110010110000110110010101101101111000011010010022122212111111222121212112212111221211122211112212211211122222211221221111111111111111111111111", "positions_angstrom": [[2.89, 8.423, 5.686], [7.888, 6.806, 6.034], [8.286, 2.009, 7.012], [9.665, 8.575, 5.538], [4.387, 8.602, 5.11], [9.992, 2.772, 12.38], [6.776, 9.222, 8.567], [4.148, 3.268, 9.721], [0.067, 4.291, 12.644], [8.072, 8.752, 7.703], [0.412, 1.666, 14.878], [10.189, 7.692, 9.746], [1.938, 3.24, 6.753], [7.319, 10.41, 9.524], [8.08, 6.387, 10.494], [9.462, 6.208, 9.658], [1.843, 8.073, 8.227], [3.144, 2.26, 6.273], [7.931, 7.128, 11.932], [1.388, 6.0, 6.228], [6.255, 2.036, 10.444], [4.971, 0.527, 5.52], [9.073, 8.304, 12.005], [1.742, 9.541, 5.328], [0.001, 5.255, 10.437], [8.966, 5.626, 8.222], [-0.016, 10.197, 10.633], [1.252, 5.028, 11.522], [0.643, 9.047, 7.686], [0.4, 2.81, 6.449], [0.364, 1.132, 10.005], [2.182, 4.626, 5.99], [3.996, 7.923, 11.625], [8.473, 2.831, 12.966], [7.006, 9.18, 5.275], [5.868, 2.868, 5.965], [1.496, 6.551, 7.759], [10.315, 5.756, 5.93], [2.491, 7.7, 11.073], [5.994, 8.196, 9.606], [8.16, 8.385, 6.109], [6.654, 0.534, 10.886], [7.567, 0.442, 12.199], [10.125, 0.452, 6.058], [8.85, 5.644, 6.599], [1.974, 1.443, 9.958], [0.329, 9.528, 6.148], [2.322, 6.126, 10.867], [4.987, 1.571, 8.024], [10.073, 2.279, 10.862], [4.321, 6.799, 14.906], [9.874, 1.693, 7.03], [2.381, 8.453, 9.666], [5.333, 10.125, 11.22], [2.157, 7.042, 5.25], [6.501, 7.858, 12.132], [5.431, 8.507, 11.108], [2.034, 3.676, 11.107], [8.112, 5.984, 13.05], [5.635, 9.435, 7.44], [4.702, 1.822, 6.432], [6.578, 3.609, 8.326], [3.113, 8.473, 7.303], [10.353, 8.656, 11.073], [0.3, 1.662, 13.252], [1.97, 3.516, 8.338], [2.559, 2.969, 9.754], [10.328, 1.296, 8.515], [8.047, 4.34, 6.135], [5.518, 2.65, 9.137], [7.188, 3.207, 6.857], [5.518, 9.542, 5.827], [3.245, 2.359, 21.964], [10.245, 0.889, 23.357], [-0.162, 9.31, 19.139], [6.741, 2.359, 21.968], [4.99, 4.846, 23.733], [4.996, 7.287, 23.784], [9.02, 2.822, 17.575], [4.997, 10.096, 23.73], [1.537, 3.442, 20.24], [7.216, 7.067, 16.129], [8.421, 9.118, 20.044], [3.104, 4.304, 19.327], [7.643, 5.343, 18.795], [9.206, 5.644, 20.003], [10.242, 4.887, 21.776], [10.239, 7.61, 21.971], [10.25, 10.138, 21.772], [10.125, 0.816, 18.773], [1.498, 10.093, 23.728], [5.796, 8.584, 16.158], [3.242, 4.887, 21.778], [0.802, 6.52, 17.817], [10.243, 2.361, 21.97], [7.868, 5.142, 16.631], [1.831, 3.153, 17.925], [3.243, 7.608, 21.974], [8.491, 4.846, 23.732], [9.565, 6.458, 16.796], [6.747, 7.606, 21.965], [0.069, 2.783, 18.934], [5.477, 2.923, 15.774], [-0.046, 4.871, 18.758], [1.497, 2.035, 23.78], [3.246, 0.889, 23.355], [3.199, 8.471, 19.071], [8.489, 7.291, 23.791], [1.352, 8.416, 17.725], [3.765, 3.902, 14.776], [8.733, 3.488, 20.174], [3.249, 10.133, 21.773], [6.743, 6.14, 23.36], [8.491, 3.476, 22.259], [3.915, 4.56, 17.343], [9.331, 9.481, 17.181], [9.059, 4.548, 15.129], [10.008, 7.275, 19.275], [6.742, 0.891, 23.359], [8.493, 8.726, 22.256], [5.012, 8.837, 20.06], [1.491, 4.843, 23.732], [8.497, 10.099, 23.724], [4.949, 3.614, 19.97], [7.629, 0.972, 14.108], [1.492, 8.724, 22.256], [5.427, 4.937, 12.394], [7.55, 9.464, 14.928], [1.22, 8.276, 11.904], [4.991, 2.039, 23.786], [4.992, 3.478, 22.258], [4.996, 8.724, 22.257], [1.487, 7.285, 23.786], [6.744, 10.136, 21.775], [10.238, 6.139, 23.362], [6.852, 3.39, 19.294], [2.563, 6.246, 18.998], [1.494, 3.477, 22.256], [3.24, 6.138, 23.364], [3.302, 10.222, 18.2], [8.491, 2.039, 23.786], [6.744, 4.884, 21.777], [8.404, 0.924, 17.284], [10.303, 7.353, 14.444], [4.339, 7.68, 17.405], [1.538, 8.896, 20.16], [6.84, 1.358, 16.032], [9.363, 1.242, 15.302], [6.43, 4.696, 15.191], [4.466, 9.783, 15.306], [8.965, 8.128, 15.702], [2.545, 3.537, 16.239], [7.128, 1.307, 19.024], [3.768, 1.993, 16.366], [0.955, 3.162, 15.265], [6.477, 3.621, 17.396], [1.365, 0.511, 15.479], [1.761, 5.629, 16.13], [3.085, 0.161, 16.337], [6.202, 2.447, 13.892], [6.57, 9.586, 17.656], [6.647, 9.913, 19.634], [3.699, 6.188, 16.518], [1.921, 5.548, 13.175], [7.093, 4.308, 13.341], [0.277, 5.385, 14.578], [3.936, 5.425, 13.536]]}, "run_times": ["melt and quench of 2 cells with the learned potential PET-MAD, 64 runs (167 atoms): 2,105 to 6,058 s each on 4 vCPUs (AMD EPYC, Intel Xeon).", "r²SCAN relaxation, 128 runs (167 atoms): 113 to 1,350 s each on 16 vCPUs (AMD EPYC, Intel Xeon).", "HSE06 single point, 4 runs (167 atoms): 551 to 1,048 s each on 16 vCPUs (Intel Xeon)."]}